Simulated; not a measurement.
{"formula": "KSrCoH6", "space_group": "F-43m", "property": "point defect", "of": {"defect": "Ba on K's site"}, "method": {"name": "DD-RSH-CAM supercell at one k-point, with the atoms held where r²SCAN left them after a search in PBEsol, and corrected for its size", "program": "VASP 6.6.1, with our DFT code for the band gap and the permittivities, and pydefect 0.10.1 for the correction", "known_error": "Seventeen donors' levels were 0.19 eV from measured ones on average, but the six deeper than 0.1 eV were 0.4 off and the worst 1.7."}, "notes": ["Charges from +1 to −1 were calculated, in a supercell of 72 atoms whose images lie 10.7 Å apart. There, at one mean-value k-point, away from Γ, VASP relaxed ten defect structures with PBEsol, and then, with r²SCAN, the best at each charge that the defect held. A relaxation stops, often at its first step in the second functional, once it is predicted to gain under 4 meV more in the first or 8 meV in the second, and that gain is counted. One that runs out of steps may have up to 50 meV left. The size correction (after Kumagai and Oba) uses a static permittivity of 7.7.", "Only the nearest neighbours are listed, so longer bonds may be left out.", "The remaining notes are on the crystal's structure and ground state.", "The gap in r²SCAN is typically 20 to 30% too narrow, by our tests."], "caution": "Some of these results are doubtful; see the notes after them.", "structure": {"cell": {"a": 7.536}, "sites": [["K", "4a", 0, 0, 0], ["Sr", "4b", 0.5, 0.5, 0.5], ["Co", "4c", 0.25, 0.25, 0.25], ["H", "24g", 0.0448, 0.25, 0.25]], "relaxed_in": "r²SCAN", "starting_structure": "a calculated one, made by putting other elements into a structure from the Materials Project or the Crystallography Open Database and relaxing it with the learned potential PET-OMat"}, "values": {"host_band_gap_eV": 6.92, "stable_charges": [1, 0], "transition_levels": [{"charges": "+1/0", "above_valence_band_eV": 5.55, "below_conduction_band_eV": 1.37}]}, "ground_state": {"method": "r²SCAN", "program": "our DFT code", "energy_above_hull_meV_per_atom": 0, "magnetic_order": "none"}, "notes_on_the_results": {"notes": ["VASP then ran DD-RSH-CAM on two of the defect's structures and on the perfect cell, with the atoms held. Those are the states that were stable in r²SCAN or might become so, and the hybrid hasn't tested any other charge. The valence-band top is the perfect cell's highest level, moved by r²SCAN's step from its k-point to the true top, and the gap of 6.9 eV is DD-RSH-CAM's by our DFT code. DD-RSH-CAM's share of exact exchange falls from 100% at short range to 30% at long range, which is the inverse of the crystal's electronic permittivity, and is half way between at 0.4 Å. Where a band edge is made of d levels whose shell isn't full, DD-RSH-CAM's gap can be far too wide: by 1 to 3 eV in the monoxides from MnO to NiO (Liu et al., 2020, J. Phys.: Condens. Matter 32, 015502). In our tests it is 0.7 eV too wide in TiO₂, whose shell is empty, and in LiCoO₂, whose cobalt has no moment, it is 6.5 eV where HSE06 gives 4.2.", "As the Fermi level rises through the gap, the defect's charge goes from +1 to 0. (+1/0) lies 5.55 eV above the valence-band top and 1.37 eV below the conduction-band bottom. No negative state was found to be stable in the gap.", "Counting from the valence-band top, the study from r²SCAN's energies, in HSE06's gap of 4.4 eV, has (+1/0) shallow, about 0.2 eV from the conduction-band bottom by a hydrogen-like model.", "At a charge of +1, it has 12 H at 2.69 Å and 4 Co at 3.25 Å, where K had 12 H at 2.69 Å and 4 Co at 3.26 Å. At a charge of 0, with one unpaired electron and 55% of the atoms' spin on one Co, it has 12 H at 2.68 Å and 4 Co at 3.23 Å, where K had 12 H at 2.69 Å and 4 Co at 3.26 Å.", "At a charge of 0, DD-RSH-CAM leaves a force of 1.6 eV/Å, net of any in the perfect cell, on an atom, so that state might gain up to some tenths of an eV by relaxing.", "At a charge of −1 the extra electrons spread widely from each of the search's usual starting structures that settled in PBEsol, whose conduction band lies too low. So four distorted starting structures were relaxed again at a k-point where that band lies 0.22 eV higher. None gave a settled structure with those electrons localised in the gap. A DX centre isn't ruled out."]}, "run_times": {"this_property": ["Our DFT code, r²SCAN DFPT permittivity and Born charges with their ground state (9 atoms, 5×5×5 k-mesh, further k-points of its own for the field's response): 19 s on 4 vCPUs (Intel Xeon).", "Our DFT code, RPA@r²SCAN dielectric matrix at one q-point with its ground state (9 atoms, 4 k-points, 960 empty bands, 150 eV screening cutoff): 4 s on 16 vCPUs (AMD EPYC).", "Our DFT code, DD-RSH-CAM single point (9 atoms, 5×5×5 k-mesh): 18 s on 16 vCPUs (Intel Xeon).", "Our DFT code, DD-RSH-CAM's screened stand-in single point with band energies (9 atoms, 5×5×5 k-mesh, bands at 2 k-points): 28 s on 16 vCPUs (Intel Xeon).", "Our DFT code, r²SCAN single point (9 atoms, 5×5×5 k-mesh): 6 s on 4 vCPUs (Intel Xeon).", "Our DFT code, HSE06 single point with band energies (9 atoms, 5×5×5 k-mesh, bands at 2 k-points): 15 s on 16 vCPUs (Intel Xeon).", "Our DFT code, r²SCAN single point with band energies (9 atoms, 6×6×6 k-mesh, bands at 4 k-points): 9 s on 4 vCPUs (Intel Xeon).", "Our DFT code, r²SCAN DFPT Γ-point phonons, permittivity and Born charges with their ground state (9 atoms, 5×5×5 k-mesh, further k-points of its own for the field's response): 47 s on 4 vCPUs (Intel Xeon).", "pydefect, finite-size charge corrections, 10 runs: 1 to 3 s each on 4 vCPUs (AMD EPYC), summing to 20 s.", "Its runs, timed or not, include those on the perfect crystal, and the semilocal search for the defect's structures."]}}